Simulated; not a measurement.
{"formula": "Sr2Rh4InAs3", "space_group": "P-4m2", "property": "relaxed structure and formation energy", "method": {"name": "r²SCAN", "program": "dft", "known_error": "On compounds other than oxides and halides in our tests, it missed measured formation enthalpies by 0.06 eV per atom and volumes by 1.6% on average. Its competing phases and elements may have used any of our builds. Put on one zero, their energies agreed within 0.13 meV per atom in nine of ten, but about one magnetic run in fifty ended in another state."}, "notes": ["A learned potential took the relaxation's first steps, and DFT finished it. No distortion of lower symmetry was looked for, except any that an order of spins or orbitals brings, so the crystal may be unstable against one.", "The hull is built from a list of measured and predicted phases of these elements, in the same method. Most of those were relaxed by a learned potential and then loosely by DFT, which in a few left the potential's cell as it was.", "In our tests the cohesive energies of 22 transition metals missed by 0.4 eV per atom on average, and a compound carries its elements' errors in proportion.", "The states at the Fermi level are averaged over about 0.1 eV.", "A label such as Rh1 counts that element's sites, in the structure's order.", "Our list of phases has no other structure of this formula, so none was compared."], "structure": {"cell": {"a": 4.265, "c": 10.603}, "sites": [["Sr", "2g", 0, 0.5, 0.246], ["Rh", "1a", 0, 0, 0], ["Rh", "1b", 0.5, 0.5, 0], ["Rh", "2g", 0, 0.5, 0.6441], ["In", "1c", 0.5, 0.5, 0.5], ["As", "1d", 0, 0, 0.5], ["As", "2g", 0, 0.5, 0.8724]], "relaxed_in": "r²SCAN", "before_relaxation": {"source": "a calculated one from the Alexandria database", "space_group": "P-4m2", "cell": {"a": 4.295, "c": 10.719}, "sites": [["Sr", "2g", 0, 0.5, 0.2457], ["Rh", "1a", 0, 0, 0], ["Rh", "1b", 0.5, 0.5, 0], ["Rh", "2g", 0, 0.5, 0.6449], ["In", "1c", 0.5, 0.5, 0.5], ["As", "1d", 0, 0, 0.5], ["As", "2g", 0, 0.5, 0.8726]]}}, "values": {"formation_energy_eV_per_atom": -0.775, "energy_above_hull_meV_per_atom": 73, "cohesive_energy_eV_per_atom": 4.41, "band_gap_eV": 0.0, "states_at_fermi_level_per_eV_per_atom": 0.44, "unenhanced_sommerfeld_coefficient_mJ_per_K2_per_mol_of_atoms": 1.03, "density_g_per_cm3": 7.98, "volume_Å3_per_atom": 19.29, "magnetic_order": "none", "dimensions_of_bonding": 3, "is_polar": false, "nearest_neighbours_Å": {"Rh–As": 2.42, "Rh–In": 2.62, "Sr–Rh": 3.23}, "neighbours": {"Sr": "8 Rh (4 at 3.23 and 4 at 3.37 Å), 6 As (4 at 3.27 and 2 at 3.44 Å) and 2 In at 3.44 Å [SrAs₆ trigonal prism; 1 more As at 3.96 Å]", "Rh1 and Rh2": "4 As at 2.53 Å, 4 Rh at 3.02 Å and 4 Sr at 3.37 Å [RhAs₄ tetrahedron, angles 107 to 115°]", "Rh3": "3 As (1 at 2.42 and 2 at 2.62 Å), 2 In at 2.62 Å and 4 Sr at 3.23 Å", "In": "4 Rh at 2.62 Å, 4 As at 3.02 Å and 4 Sr at 3.44 Å", "As1": "4 Rh at 2.62 Å, 4 In at 3.02 Å and 4 Sr at 3.44 Å [distorted AsRh₄In₄Sr₄ cuboctahedron]", "As2": "5 Rh (1 at 2.42 and 4 at 2.53 Å) and 4 Sr at 3.27 Å"}, "lowest_mixture_of_other_formulas": [{"formula": "SrRh2As2", "space_group": "I4/mmm", "share_of_atoms": 0.5, "formation_energy_eV_per_atom": -0.89, "structure_is_from": "the Materials Project"}, {"formula": "SrRhAs", "space_group": "P2_13", "share_of_atoms": 0.3, "formation_energy_eV_per_atom": -0.998, "structure_is_from": "OQMD"}, {"formula": "RhIn", "space_group": "Pm-3m", "share_of_atoms": 0.2, "formation_energy_eV_per_atom": -0.515, "structure_is_from": "the Materials Project"}], "energy_above_that_mixture_meV_per_atom": 73}, "notes_on_the_results": {"notes": ["Through its 6 As, Sr shares faces with 2 Sr, edges with 2 Sr, 9 Rh and 2 In, and corners with 8 Sr (Sr–As–Sr 128 to 135°), 10 Rh and 4 In. Through their 4 As, Rh1 and Rh2 each share edges with 4 Sr and 4 Rh, and corners with 8 Sr and 8 Rh (Rh–As–Rh 115 to 122°). Through its 3 As, Rh3 shares edges with 5 Sr and 2 In, and corners with 2 Sr, 10 Rh (Rh–As–Rh 109 to 122°) and 4 In. Through its 4 As, In shares edges with 4 Sr, 4 Rh and 4 In, and corners with 8 Sr, 8 Rh and 4 In (In–As–In 180°).", "The formation energy is relative to fcc Sr (ferromagnetic in r²SCAN, unlike the real metal; the moments lower that metal by about 8 meV per Sr atom), fcc Rh, tetragonal In and black As (not its usual form).", "No lower state came from starting with parallel or opposed spins."]}, "run_times": {"relaxation_and_ground_state": ["The learned potential PET-MAD, first guess at the structure, which DFT may not use (10 atoms): 11 s on 4 vCPUs (AMD EPYC).", "r²SCAN single point, 9 runs (10 atoms): from 10 s (196 k-points, light settings) to 23 s (192 k-points, spin-polarised, light settings) on 4 vCPUs (AMD EPYC), summing to 2.4 min.", "r²SCAN single point, 3 runs (20 atoms, spin-polarised, light settings): from 22 s (98 k-points) to 37 s (128 k-points) on 16 vCPUs (AMD EPYC), summing to 81 s.", "r²SCAN relaxation (10 atoms, 196 k-points, 5 steps): 25 s on 4 vCPUs (AMD EPYC).", "r²SCAN single point with band energies (10 atoms, 256 k-points, bands at 115 k-points): 16 s on 16 vCPUs (AMD EPYC).", "Together these used 38 vCPU-minutes."]}}